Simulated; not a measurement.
{"formula": "CaAu3Ga3", "space_group": "P2_1/m", "property": "plasma frequency and Fermi velocity", "method": {"name": "r²SCAN", "program": "The DFT code and BoltzTraP2 26.3.1", "known_error": "In our tests on 28 metals, its plasma frequencies missed the measured ones by 13% in the median and were mostly too high, most of all in the magnets Fe and FeSn, at 1.7 and 2.6 times the measured."}, "notes": ["BoltzTraP2 interpolated the bands from 4379 irreducible k-points. The sums over the Fermi surface are at 300 K, without spin–orbit coupling. The plasma frequency is Drude's, unscreened. All electrons are taken to have one mean free path λ, which isn't calculated. Correlations that make electrons heavier are left out."], "structure": {"cell": {"a": 6.973, "b": 4.528, "c": 8.912, "beta": 106.69}, "sites": [["Ca", "2e", 0.1547, 0.25, 0.2924], ["Au", "2e", 0.0849, 0.25, 0.6222], ["Au", "2e", 0.6754, 0.25, 0.438], ["Au", "2e", 0.739, 0.25, 0.9477], ["Ga", "2e", 0.108, 0.25, 0.9156], ["Ga", "2e", 0.4869, 0.25, 0.6618], ["Ga", "2e", 0.5006, 0.25, 0.1239]], "relaxed_in": "r²SCAN", "starting_structure": "a calculated one from the Alexandria database"}, "values": {"plasma_frequency_eV": 4.2, "rms_fermi_velocity_1e5_m_per_s": 6.03, "resistivity_times_mean_free_path_1e-16_ohm_m2": 18.4, "lowest_plasma_frequency_eV": 3.21, "highest_plasma_frequency_eV": 5.28, "resistivity_times_mean_free_path_along_best_axis_1e-16_ohm_m2": 12.4, "resistivity_times_mean_free_path_along_worst_axis_1e-16_ohm_m2": 29.4}, "ground_state": {"method": "r²SCAN", "program": "dft", "energy_above_hull_meV_per_atom": 38, "magnetic_order": "none"}, "notes_on_the_results": {"notes": ["The plasma frequency is 5.28 eV along b, 3.83 at 5° from [101] and 3.21 at 10° from [10−1], with a root mean square of 4.20. On their own k-mesh, these sums have 0.36 states per eV and atom at the Fermi level.", "The resistivity times λ is 12.4 × 10⁻¹⁶ Ω m² along b, 20.8 along [101] and 29.4 at 14° from [10−1], with a harmonic mean of 18.4."]}, "run_times": {"this_property": ["r²SCAN single point with band energies, 14 runs (14 atoms, 180 k-points): from 16 s (bands at 84 k-points) to 65 s (bands at 876 k-points) on 16 vCPUs (AMD EPYC), summing to 9.6 min.", "BoltzTraP2, band interpolation and Boltzmann transport, 4 runs (14 atoms, 8 bands): from 3 s (84 irreducible k-points) to 16 s (1,586 irreducible k-points) on 4 vCPUs (AMD EPYC), summing to 29 s.", "BoltzTraP2, band interpolation and Boltzmann transport (14 atoms, 8 bands, 4,379 irreducible k-points): 52 s on 32 vCPUs (AMD EPYC).", "Together these used 3.0 vCPU-hours."]}}